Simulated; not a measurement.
{"formula": "Co3Al9Si", "space_group": "P6_3/mmc", "property": "plasma frequency and Fermi velocity", "method": {"name": "r²SCAN", "program": "The DFT code and BoltzTraP2 26.3.1", "known_error": "In our tests on 28 metals, its plasma frequencies missed the measured ones by 13% in the median and were mostly too high, most of all in the magnets Fe and FeSn, at 1.7 and 2.6 times the measured."}, "notes": ["BoltzTraP2 interpolated the bands from 147 irreducible k-points. The sums over the Fermi surface are at 300 K, without spin–orbit coupling. The plasma frequency is Drude's, unscreened. All electrons are taken to have one mean free path λ, which isn't calculated. Correlations that make electrons heavier are left out.", "The remaining notes are on the crystal's structure and ground state.", "r²SCAN puts the magnetic metals Cr, Fe and Co too low in energy beside many of their compounds, so one that has been made can seem unstable, most of all where that element is among its competing phases."], "values": {"plasma_frequency_eV": 3.54, "rms_fermi_velocity_1e5_m_per_s": 5.27, "resistivity_times_mean_free_path_1e-16_ohm_m2": 22.0, "lowest_plasma_frequency_eV": 3.19, "highest_plasma_frequency_eV": 3.7, "resistivity_times_mean_free_path_along_best_axis_1e-16_ohm_m2": 20.1, "resistivity_times_mean_free_path_along_worst_axis_1e-16_ohm_m2": 27.0}, "structure": {"cell": {"a": 7.39, "c": 7.389}, "sites": [["Co", "6h", 0.1209, 0.2418, 0.25], ["Al", "6h", 0.4594, 0.9188, 0.25], ["Al", "12k", 0.2021, 0.4042, 0.5625], ["Si", "2a", 0, 0, 0]], "relaxed_in": "r²SCAN", "starting_structure": "a guess, made by putting other elements into another crystal's structure, and relaxing or resizing it with learned potentials"}, "ground_state": {"method": "r²SCAN", "program": "dft", "energy_above_hull_meV_per_atom": 8, "magnetic_order": "none"}, "notes_on_the_results": {"notes": ["The plasma frequency is 3.70 eV in the ab plane and 3.19 along c, with a root mean square of 3.54. On their own k-mesh, these sums have 0.23 states per eV and atom at the Fermi level.", "The resistivity times λ is 20.1 × 10⁻¹⁶ Ω m² in the ab plane and 27.0 along c, with a harmonic mean of 22.0."]}, "run_times": {"this_property": ["r²SCAN single point with band energies, 5 runs (26 atoms, 162 k-points): from 14 s (bands at 32 k-points) to 36 s (bands at 320 k-points) on 16 vCPUs (AMD EPYC), summing to 2.0 min.", "BoltzTraP2, band interpolation and Boltzmann transport, 3 runs (26 atoms): from 3 s (11 bands, 147 irreducible k-points) to 4 s (12 bands, 60 irreducible k-points) on 4 vCPUs (Intel Xeon), summing to 11 s.", "Together these used 34 vCPU-minutes."]}}